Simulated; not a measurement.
{"formula": "MgTi2Ni2", "space_group": "P4/mbm", "property": "orbital make-up of the electronic states", "method": {"name": "r²SCAN, with Löwdin's projections of the states", "program": "our DFT code", "known_error": "In our tests on 61 crystals, our DFT code and VASP agreed within 0.05 eV on a centre and 1 point on a share nine times in ten, but another choice of orbitals often changes a share by 10 to 60% of itself, and typically moves a centre by 0.1 eV, or by 0.3 for an early metal's d and 0.7 for a metal's p."}, "notes": ["Our DFT code projects the states on free atoms' orbitals, made orthogonal by Löwdin's method, and our own script averages over energy, so counts and shares are approximate.", "A shell's centre is the mean energy of the middle 80% of its filled states, over all its element's atoms, and its marks are the means around their 10% and 90% points. Its count includes its share of the bonds, so a formally empty shell has one too.", "Energies are from the Fermi level, and states are counted down to −12 eV, or −17 for Ti 3d. A shell may have gaps between its marks, so its centre is a mean and needn't be a level. Weight in a distant band can pull a mark far out, and the centre too.", "Densities of states are of both spins, and are converged to about 5%, except beside narrow peaks and in dips. Those at the Fermi level are averaged over about 0.1 eV, so beside a steep edge they take in its tail.", "The rest of the states lies in shells that aren't named, such as most elements' outer s, or in no orbital, as between the atoms. Most metals' empty p shells aren't projected on, so their neighbours' counts and shares take in part of that weight."], "values": {"filled_shells": {"Ti 3d": {"electrons_per_atom": 3.1, "centre_eV": -1.94, "lower_mark_eV": -3.8, "upper_mark_eV": -0.3}, "Ni 3d": {"electrons_per_atom": 8.8, "centre_eV": -2.46, "lower_mark_eV": -3.5, "upper_mark_eV": -1.4}}, "states_at_the_fermi_level_per_eV_per_atom": 0.59, "mean_states_per_eV_per_atom_in_ranges_from_the_fermi_level": {"−1.5 to 0 eV": 0.73, "−0.3 to 0 eV": 0.7, "0 to 0.3 eV": 0.56, "0 to 1.5 eV": 0.95}, "shares_at_the_fermi_level_percent": {"Ti 3d": 59, "Ni 3d": 18, "the rest": 23}, "states_at_the_fermi_level_per_eV_per_atom_of_its_element": {"Ti 3d": 0.87, "Ni 3d": 0.27}}, "structure": {"cell": {"a": 7.042, "c": 2.94}, "sites": [["Mg", "2a", 0, 0, 0], ["Ti", "4h", 0.1625, 0.6625, 0.5], ["Ni", "4g", 0.3719, 0.8719, 0]], "relaxed_in": "r²SCAN", "starting_structure": "a calculated one from the Alexandria database"}, "ground_state": {"method": "r²SCAN", "program": "our DFT code", "energy_above_hull_meV_per_atom": 21, "magnetic_order": "none"}, "notes_on_the_results": {"notes": ["Within 1.5 eV of the Fermi level the density of states, per eV and atom and averaged over about 0.1 eV, is highest (1.70) at +1.40 eV. Within 1.5 eV of the Fermi level it is lowest (0.46) at −1.05 eV."]}, "run_times": {"this_property": ["Our DFT code, r²SCAN single point with density of states (10 atoms, 300 k-points, 2,200-point k-mesh for the density of states): 20 s on 16 vCPUs (AMD EPYC)."]}}